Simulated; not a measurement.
{"formula": "Bi2WO6", "space_group": "C2/m", "property": "dielectric response", "method": {"name": "r²SCAN perturbation theory, at 0 K", "program": "dft"}, "notes": ["The indices and the reflectance, at normal incidence, hold well below the gap and above the vibrations, and the polarisability is by Clausius and Mossotti's relation. A single permittivity is a mean over directions, and the single index and the reflectance follow from the mean electronic permittivity. The principal indices are listed lowest first, and the birefringence is their spread.", "Tensors have x along a and y in the plane of a and b, and a Born tensor is that of the atom at its site's listed position, with a row for each direction of the field. An element's sites are numbered in the structure's order.", "The listed frequencies are harmonic, at Γ and transverse, with each degenerate set given once, and a negative one is imaginary. Stability away from Γ wasn't calculated.", "The remaining notes are on the crystal's structure and ground state.", "A real form can lie above another if it is made at high pressure or temperature. DFT can also misrank two forms, as r²SCAN puts rutile above anatase, and hcp Co above bcc.", "With spin–orbit coupling a gap in r²SCAN is usually too narrow, so it needn't be nearer the real one than the gap without."], "caution": "Some of these results are doubtful; see the notes after them.", "structure": {"cell": {"a": 16.207, "b": 3.809, "c": 8.246, "beta": 102.11}, "sites": [["Bi", "4i", 0.167, 0, 0.0697], ["Bi", "4i", 0.1799, 0, 0.6035], ["W", "4i", 0.4967, 0, 0.2961], ["O", "4i", 0.0062, 0, 0.6852], ["O", "4i", 0.2318, 0, 0.3647], ["O", "4i", 0.2526, 0, 0.8819], ["O", "4i", 0.3917, 0, 0.1614], ["O", "4i", 0.422, 0, 0.4898], ["O", "4i", 0.4288, 0, 0.8328]], "relaxed_in": "r²SCAN", "starting_structure": "a calculated one from the Materials Project"}, "values": {"static_permittivity": null, "electronic_permittivity": 6.13, "ionic_permittivity": null, "refractive_index": 2.48, "principal_refractive_indices": [2.398, 2.449, 2.578], "birefringence": 0.181, "reflectance_below_the_gap": 0.18, "electronic_polarisability_Å3_per_formula_unit": 18.7, "static_permittivity_tensor": null, "electronic_permittivity_tensor": [[5.8, 0, 0.1], [0, 6.65, 0], [0.1, 0, 5.94]], "born_charges_e": [{"site": "Bi1", "mean": 5.11, "tensor": [[4.47, 0, 0], [0, 5.45, 0], [-0.55, 0, 5.4]]}, {"site": "Bi2", "mean": 4.75, "tensor": [[4.59, 0, -0.15], [0, 5.32, 0], [0.23, 0, 4.35]]}, {"site": "W", "mean": 8.11, "tensor": [[7.17, 0, 0.36], [0, 10.51, 0], [0.75, 0, 6.65]]}, {"site": "O1", "mean": -3.45, "tensor": [[-1.31, 0, -0.04], [0, -7.81, 0], [-0.06, 0, -1.24]]}, {"site": "O2", "mean": -2.97, "tensor": [[-2.41, 0, 0.46], [0, -3.06, 0], [0.21, 0, -3.45]]}, {"site": "O3", "mean": -3.05, "tensor": [[-2.68, 0, 0.03], [0, -3.1, 0], [0.21, 0, -3.37]]}, {"site": "O4", "mean": -2.91, "tensor": [[-3.23, 0, -1.62], [0, -2.46, 0], [-1.74, 0, -3.04]]}, {"site": "O5", "mean": -3.1, "tensor": [[-3.06, 0, -0.78], [0, -2.79, 0], [-0.85, 0, -3.46]]}, {"site": "O6", "mean": -2.48, "tensor": [[-3.55, 0, 1.74], [0, -2.06, 0], [1.81, 0, -1.84]]}], "infrared_active_frequencies_cm-1": [-160, 24, 41, 48, 70, 79, 129, 187, 234, 260, 261, 267, 282, 309, 332, 348, 367, 384, 433, 456, 604, 629, 775, 870], "permittivity_that_each_adds": null, "other_optical_frequencies_cm-1": [-89, 41, 48, 54, 74, 86, 113, 153, 155, 162, 184, 223, 265, 286, 289, 318, 369, 375, 380, 422, 426, 441, 480, 611, 616, 734, 891], "highest_polar_longitudinal_frequency_cm-1": 918}, "measured": ["Measured on Bi2WO6 (orthorhombic Aurivillius, Pca21): highest zone-centre phonon 816 cm⁻¹ (powder, 300 K, Raman)."], "ground_state": {"method": "r²SCAN", "program": "dft", "energy_above_hull_meV_per_atom": 22, "magnetic_order": "none"}, "notes_on_the_results": {"notes": ["The static permittivity is too unsure to count as a result. A vibration at Γ is imaginary, at 160i cm⁻¹, so in r²SCAN the crystal would distort, unless zero-point motion or heat holds it. The ions' response holds only at a minimum. Moving the atoms along the vibration at 160i cm⁻¹ would lower the space group to C2. From the electrons and the real vibrations alone, the static permittivity would be 83.1 along b, and from 36.0 to 66.2 in the plane of a and c, with a mean of 61.8.", "The lowest optical vibration's kinetic energy is 80% O and 19% W, and the highest one's 95% O.", "By site, the lowest vibration's kinetic energy is 30% O4, 19% W, 16% O5, 14% O6 and 11% O1.", "The structure's symmetry forbids piezoelectricity.", "The remaining notes are on the crystal's structure and ground state.", "The crystal lies 22 meV per atom above another structure of this formula, a measured one (COD 2108252) in space group Pca2_1.", "Without spin–orbit coupling, a wide gap in r²SCAN of an oxide of Bi is typically within about 10% of the measured edge of absorption."], "on_the_method": {"known_error": "In our tests of r²SCAN on salts of Pb or Bi, without spin–orbit coupling, no electronic permittivity under 10 was compared with a measurement."}}, "run_times": {"this_property": ["r²SCAN DFPT Γ-point phonons, permittivity and Born charges with their ground state (18 atoms, 80 k-points, 320-point k-mesh for the field's response in a reduced basis): 24 min on 16 vCPUs (Intel Xeon)."]}}